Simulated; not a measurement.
{"formula": "GaTe", "space_group": "P6_3/mmc", "property": "point defect", "of": {"defect": "Te vacancy"}, "method": {"name": "HSE06 supercell at one k-point, with the atoms held where r²SCAN+rVV10 left them after a search in PBEsol, and corrected for its size", "program": "VASP 6.6.1, with our DFT code for the band gap and the permittivities, and pydefect 0.10.1 for the correction", "known_error": "Seven anion vacancies' levels were 0.5 eV from measured ones on average."}, "notes": ["Charges from +2 to −2 were calculated, in a supercell of 56 atoms whose images lie 10.8 Å apart. There, at one mean-value k-point, away from Γ, VASP relaxed 15 defect structures with PBEsol, and then, with r²SCAN+rVV10, the best at each charge that the defect held. A relaxation stops, often at its first step in the second functional, once it is predicted to gain under 4 meV more in the first or 8 meV in the second, and that gain is counted. One that runs out of steps may have up to 50 meV left. The size correction (after Kumagai and Oba) uses a static permittivity of 7.1 to 11.5 by axis.", "Only the nearest neighbours are listed, so longer bonds may be left out.", "The remaining notes are on the crystal's structure and ground state.", "Without spin–orbit coupling, a narrow gap in r²SCAN+rVV10 of a compound of Sb, Te, Hg or Tl can be too wide as well as too narrow."], "caution": "Some of these results are doubtful; see the notes after them.", "structure": {"cell": {"a": 4.068, "c": 16.986}, "sites": [["Ga", "4f", "1/3", "2/3", 0.1786], ["Te", "4f", "1/3", "2/3", 0.6044]], "relaxed_in": "r²SCAN+rVV10", "starting_structure": "a calculated one from the Materials Project"}, "values": {"host_band_gap_eV": 0.89, "stable_charges": [0, -1, -2], "transition_levels": [{"charges": "0/-1", "above_valence_band_eV": 0.55, "below_conduction_band_eV": 0.34}, {"charges": "-1/-2", "above_valence_band_eV": 0.83, "below_conduction_band_eV": 0.07}]}, "ground_state": {"method": "r²SCAN+rVV10", "program": "our DFT code", "energy_above_hull_meV_per_atom": 0, "magnetic_order": "none"}, "notes_on_the_results": {"notes": ["VASP then ran HSE06 on three of the defect's structures and on the perfect cell, with the atoms held. Those are the states that were stable in r²SCAN or might become so, and the hybrid hasn't tested any other charge. The valence-band top is the perfect cell's highest level, moved by r²SCAN's step from its k-point to the true top, and the gap of 0.9 eV is HSE06's by our DFT code. These values leave out spin–orbit coupling, which narrows the ground state's gap by 0.09 eV.", "As the Fermi level rises through the gap, the defect's charge goes from 0 to −1, then −2. (0/−1) lies 0.55 eV above the valence-band top and 0.34 eV below the conduction-band bottom. (−1/−2) lies 0.83 eV above the valence-band top and 0.07 eV below the conduction-band bottom. No positive state was found to be stable in the gap.", "Counting from the valence-band top, the study from r²SCAN+rVV10's energies, in the same gap, has (0/−1) at 0.44 eV; (−1/−2) at 0.69 eV.", "At a charge of 0, its 3 nearest Ga (at first 2.66 Å away) move about 0.4 Å inwards. At a charge of −1, with one unpaired electron and 44% of the atoms' spin on two Ga, its 3 nearest Ga (at first 2.66 Å away) move about 0.5 Å inwards. At a charge of −2, one Ga atom nearby moves 1.1 Å towards the site, and then has 3 Ga at 2.50 to 2.61 Å, while 2 other Ga atoms move 0.6 Å.", "That near the conduction-band bottom, and at so high a charge, (−1/−2) may not lie in the gap at all, given the error of the correction for the cell's size."]}, "run_times": {"this_property": ["Our DFT code, r²SCAN single point, 2 runs (8 atoms): 8 s (72 k-points) and 10 s (243 k-points) on 4 vCPUs (AMD EPYC).", "Our DFT code, r²SCAN single point with band energies, 4 runs (8 atoms): from 7 s (98 k-points, bands at 4 k-points) to 18 s (128 k-points, bands at 79 k-points) on 4 vCPUs (AMD EPYC), summing to 44 s.", "Our DFT code, HSE06 single point with band energies (8 atoms, 98 k-points, bands at 1 k-point): 41 s on 16 vCPUs (AMD EPYC).", "Our DFT code, r²SCAN DFPT Γ-point phonons, permittivity and Born charges with their ground state (8 atoms, 128 k-points, 432-point k-mesh for the density and further k-points of its own for the field's response): 47 s on 16 vCPUs (AMD EPYC).", "pydefect, finite-size charge corrections, 18 runs: 2 to 3 s each on 4 vCPUs (Intel Xeon), summing to 37 s.", "Its runs, timed or not, include those on the perfect crystal, and the semilocal search for the defect's structures."]}}